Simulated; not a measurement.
{"property": "adsorption energy beyond DFT", "adsorbate": "AlMe2Cl", "adsorbate_name": "chlorodimethylaluminium", "adsorbate_formula": "C2H6AlCl", "surface": "bare Ru(0001)", "series": ["Adsorption of the methylaluminium chlorides on bare Ru(0001), changing the number of Cl", "Adsorption of compounds of Al on bare Ru(0001), changing the ligands", "Adsorption of AlMe2Cl on the close-packed faces of bare metals, changing the metal", "Adsorption of AlMe2Cl on the metals, nitrides and oxides that meet in selective deposition, changing the surface", "Adsorption of AlMe2Cl on Ru(0001), changing how the surface is ended"], "definition": "The energy of the slab with one adsorbate, less those of the relaxed clean slab and the free adsorbate, so that a negative one means binding. It has no zero-point, thermal or spin–orbit term.", "slab": "The slab was cut from the bulk crystal, with 4 atomic layers. The lowest 2 are held at the bulk's places. Its cell has 64 Ru, and one adsorbate on one side, which is 0.99 per nm².", "structures": "A value beyond DFT is from single points on r²SCAN+rVV10's lattice and structures, and not at its own minimum. The structure with the adsorbate is the lowest found in which it stays whole, from poses that learned potentials proposed. Its Al is bonded to 3 Ru of the surface; its Cl is bonded to 1 Ru of the surface; 2 of its C are each bonded to 1 Ru of the surface.", "methods": {"RPA": "Exact exchange and the RPA's correlation on PBEsol's orbitals, with PAW, cutoffs of 570 eV for the orbitals and 200 eV for the response, and the DFT code's own corrections for that cutoff and for the mesh. It takes the whole slab, without spin, in a cell 22 Å high, with a shifted 2×2 mesh, and the free adsorbate in a box. The slab has Fermi–Dirac smearing of 0.1 eV.", "the functionals": "Plane-wave PAW DFT, with a dipole correction and Gaussian smearing of 0.2 eV, extrapolated to none. r²SCAN+rVV10 relaxed the slabs at a cutoff of 570 eV with a shifted 2×2 mesh, and their energies are single points with a shifted 3×3 mesh. rev-vdW-DF2 and vdW-DF2 each relaxed the lowest structure and its references again, with no search of its own (so a looser form may be lower in it) and with the slab scaled to its own lattice, at 510 eV (570 for vdW-DF2). The free adsorbate is in a box, at Γ with 0.01 eV of smearing, relaxed from a conformer that the learned potential OrbMol chose. The DFT code's cutoffs are the middle of a smooth edge, and its single points have its search for lower electronic states. The slab's runs have no spin."}, "known_errors": {"beyond DFT": "This sort of face and adsorbate is unchecked against measurements. Against 16 measured energies of NH₃ and small organic molecules on Cu, Ag, Au and Pt, RPA erred by 0.12 eV (18%) on average, and missed our marks for changes between like cases; r²SCAN+rVV10 erred by 0.22 eV (31%) in the same cases. In tests of convergence alone, a finer mesh or a higher response cutoff moved the RPA by 0.01 eV (1%) on average.", "the functionals": "Against 16 measured energies of NH₃ and small organic molecules on Cu, Ag, Au and Pt, r²SCAN+rVV10 failed our check. It missed them by 0.22 eV on average (31% of their mean), always binding too strongly, and changes between like cases by 0.22 eV (42%). The other methods' errors in the energies were 11% in rev-vdW-DF2, 34% in vdW-DF2 and 55% in RPBE (4 cases). None of those adsorbates had Al or Cl. Against the RPA on its own structures, on Cu, Ru, Mo and TiN, r²SCAN+rVV10 bound molecules more strongly by 0.42 eV on average (44%, in 38 cases), and atoms and radicals by 0.45 eV (12%, in 17). rev-vdW-DF2 did so by 21% and 13%. In 70 random cases, two searches that were at least as thorough as this one differed by over 0.05 eV in five (by up to 1.2 eV, or about 50%), and in a sixth only one of them found a minimum with the molecule whole. So a lower structure is missed in a few per cent or more. In 25 cases, 1.3 to 2 times the area moved the energy by 0.02 eV on average (1%), and 0.19 at most. On ten metallic faces two more held layers moved CO's and O's energies by 0.06 eV on average (2%), and by 0.13 at most."}, "notes": ["The energies count from a single molecule, but its vapour can be largely dimers or larger clusters, from which it would bind less strongly.", "In r²SCAN+rVV10 the search also met a lower product of a reaction, so the whole adsorbate is at best metastable."], "adsorption_energy_eV": {"RPA": -1.55, "r²SCAN+rVV10": -2.27, "rev-vdW-DF2": -1.87, "vdW-DF2": -1.01}, "agreement": "All the methods agree on the sign.", "structure": {"about": "In Å, from the slab's nearest atom, with z along the outward normal.", "cell_ang": [[10.788, 0.0, 0.0], [-5.394, 9.343, 0.0], [0.0, 0.0, 27.0]], "adsorbate": ["Al 1.35 0.87 1.93", "C 1.47 2.78 2.51", "H 1.50 3.72 1.93", "H 2.39 2.80 3.11", "H 0.59 2.90 3.15", "C -0.24 -0.19 2.52", "H -0.79 0.52 3.15", "H 0.19 -0.99 3.12", "H -1.03 -0.69 1.92", "Cl 3.22 -0.21 2.47"], "nearest_atoms_of_the_slab": ["Ru 0.00 0.00 0.00", "Ru 1.43 2.47 0.00", "Ru 2.85 0.00 -0.03", "Ru -1.28 -2.32 -0.10", "Ru 2.79 4.75 -0.10", "Ru 0.05 4.74 -0.10", "Ru -2.65 0.06 -0.10", "Ru 4.12 -2.31 -0.10", "Ru 5.49 0.06 -0.10", "Ru 1.42 -2.33 -0.09", "Ru 4.16 2.41 -0.09", "Ru -1.31 2.40 -0.09"]}, "run_times": ["the RPA on PBEsol's orbitals, in the DFT code, 2 runs (64 to 74 atoms): 150 to 168 s each on one H200.", "the RPA on PBEsol's orbitals, for the free adsorbate, in the DFT code (10 atoms): 28 s on one H100."]}